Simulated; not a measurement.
{"formula": "FeBe5", "space_group": "F-43m", "property": "relaxed structure and formation energy", "method": {"name": "r²SCAN", "program": "dft", "known_error": "On magnetic metals in our tests, it missed measured formation enthalpies by 0.08 eV per atom and volumes by 2% on average. Its competing phases and elements may have used one too. Put on one zero, their energies agreed within 0.13 meV per atom in nine of ten, but about one magnetic run in fifty ended in another state."}, "notes": ["A learned potential took the relaxation's first steps, and DFT finished it. No distortion of lower symmetry was looked for, except any that an order of spins or orbitals brings, so the crystal may be unstable against one.", "The hull is built from a list of measured and predicted phases of these elements, in the same method. Most of those were relaxed by a learned potential and then loosely by DFT, which in a few left the potential's cell as it was.", "In our tests the cohesive energies of 22 transition metals missed by 0.4 eV per atom on average, and a compound carries its elements' errors in proportion.", "The states at the Fermi level are averaged over about 0.1 eV.", "A label such as Be1 counts that element's sites, in the structure's order.", "The formation energy is relative to ferromagnetic bcc Fe and hcp Be.", "A real form can lie above another if it is made at high pressure or temperature. DFT can also misrank two forms, as r²SCAN puts rutile above anatase, and hcp Co above bcc.", "r²SCAN puts the magnetic metals Cr, Fe and Co too low in energy beside many of their compounds, so one that has been made can seem unstable, most of all where that element is among its competing phases. In our tests, the formation energies of CoSb, Co₂P, Zr₂Co, HfCo₂, FeGe, FeSi and Cr₃Si lay about 0.1 to 0.2 eV per atom above measured ones, but those of Pt's alloys with Cr or Fe (CrPt₃, FePt, FePt₃ and Fe₃Pt) lay about as far below.", "r²SCAN can give a metal moments that are too large, or that the real one lacks, and can choose the wrong order."], "caution": "Some of these results are doubtful; see the notes after them.", "values": {"formation_energy_eV_per_atom": -0.04, "energy_above_hull_meV_per_atom": 77, "cohesive_energy_eV_per_atom": 3.98, "band_gap_eV": 0.0, "states_at_fermi_level_per_eV_per_atom": 0.33, "unenhanced_sommerfeld_coefficient_mJ_per_K2_per_mol_of_atoms": 0.78, "density_g_per_cm3": 3.31, "volume_Å3_per_atom": 8.43, "magnetic_order": "antiferromagnetic", "kind_of_order_is_decided_in_this_method": true, "net_moment_μB_per_formula_unit": 0.0, "dimensions_of_bonding": 3, "is_polar": false, "nearest_neighbours_Å": {"Be–Be": 2.07, "Fe–Be": 2.43}, "neighbours": {"Fe": "16 Be (12 at 2.43 and 4 at 2.54 Å)", "Be1": "12 Be at 2.44 Å and 4 Fe at 2.54 Å", "Be2": "9 Be (3 at 2.07, 3 at 2.09 and 3 at 2.44 Å) and 3 Fe at 2.43 Å [icosahedron]"}, "lowest_mixture_of_other_formulas": [{"formula": "FeBe2", "space_group": "P6_3/mmc", "share_of_atoms": 0.5, "formation_energy_eV_per_atom": -0.233, "structure_is_from": "the Materials Project"}, {"formula": "Be", "share_of_atoms": 0.5}], "energy_above_that_mixture_meV_per_atom": 77}, "measured": ["Measured on FeBe5 (phase not stated): density 3.289 g/cm³ (X-ray density)."], "structure": {"cell": {"a": 5.871}, "sites": [["Fe", "4a", 0, 0, 0], ["Be", "4c", 0.25, 0.25, 0.25], ["Be", "16e", 0.6256, 0.6256, 0.6256]], "relaxed_in": "r²SCAN", "before_relaxation": {"source": "a calculated one from the Materials Project", "space_group": "F-43m", "cell": {"a": 5.839}, "sites": [["Fe", "4a", 0, 0, 0], ["Be", "4c", 0.25, 0.25, 0.25], ["Be", "16e", 0.6258, 0.6258, 0.6258]]}}, "notes_on_the_results": {"notes": ["Another structure of this formula, one from Alexandria in space group Cmmm, lies 29 meV per atom below the crystal. That structure has a formation energy of −0.069 eV per atom and 8.4 Å³ per atom, and is listed with 6 atoms in its primitive cell. On its own mesh of k-points, that structure's gap is zero in r²SCAN.", "The relaxed crystal is itself among the listed phases, one from the Materials Project, and the Materials Project or the COD lists a sample in its space group.", "In its magnetic order, a distortion strains the crystal by up to 0.3% and shifts atoms by up to 0.02 Å, which is averaged out in the structure that is given."]}, "run_times": {"relaxation_and_ground_state": ["r²SCAN single point, 9 runs: from 5 s (6 atoms, 1,024 k-points, light settings) to 19 s (12 atoms, 512 k-points, spin-polarised, light settings) on 4 vCPUs (AMD EPYC), summing to 83 s.", "r²SCAN single point, 4 runs (spin-polarised): from 7 s (12 atoms, 864 k-points) to 16 s (24 atoms, 432 k-points) on 16 vCPUs (AMD EPYC), summing to 39 s.", "r²SCAN relaxation (6 atoms, 9×9×9 k-mesh, spin-polarised, 5 steps): 8 s on 4 vCPUs (AMD EPYC).", "r²SCAN relaxation, 5 runs (spin-polarised): from 11 s (12 atoms, 864 k-points, 5 steps) to 29 s (24 atoms, 432 k-points, 5 steps) on 16 vCPUs (AMD EPYC), summing to 96 s.", "r²SCAN single point (12 atoms, 512 k-points, spin-polarised, light settings): 17 s on 4 vCPUs (AMD EPYC).", "r²SCAN single point (12 atoms, 864 k-points, spin-polarised): 16 s on 16 vCPUs (AMD EPYC).", "r²SCAN relaxation, 2 runs (12 atoms, spin-polarised): 29 s (392 k-points, 5 steps) and 30 s (864 k-points, 4 steps) on 16 vCPUs (AMD EPYC).", "r²SCAN single point with band energies (24 atoms, 432 k-points, bands at 105 k-points, spin-polarised): 26 s on 16 vCPUs (AMD EPYC).", "Together these used 70 vCPU-minutes."]}}